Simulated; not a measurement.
{"host": "amorphous TiSi", "what": "The cells of an amorphous conductor, as hosts for diffusing guests.", "lab_check": "Only four hosts' densities were compared with measured ones, and with no pass mark. The main method's was 3% under that of Ta–Si–N (from Pokela et al.'s atomic density, 1991), 7% over that of Ni–P (Ogi et al., 2002), 0.2% under that of CuZr (as quoted in arXiv:2508.11989), and 3% under that of Pd₄Si (as quoted by Rodríguez et al., 2022).", "method": "Plane-wave PAW r²SCAN, with a Gaussian smearing of 0.1 eV. The lattices and values are on a shifted 2×2×2 mesh, and the atoms were last relaxed at the one k-point (¼, ¼, ¼). PBEsol's and RPBE's densities only scale those cells to the same pressure. The states at the Fermi level are a mean over 0.5 eV, of both spins. Neighbours lie within 0.45 Å of the sum of the two covalent radii.", "cells": "3 periodic cells with no surface, chosen from four or five for a low energy and no strong Bragg peak, though so small a cell can be partly ordered or demixed. Learned potentials quenched them from the melt (NEP89, under 1 GPa, at about 2, 10 and 30 K/ps). The learned PET-MAD-S 1.6 annealed each briefly and kept whichever of 450 or more local disturbances, swaps of unlike atoms among them, lowered it, and r²SCAN relaxed it to about zero stress. Such a glass can still settle further, and a deposited film can be more porous, less pure or crystalline.", "atoms_in_a_cell": {"Si": 54, "Ti": 54}, "in_r²SCAN_without_spin": {"density_g_cm3": 4.21, "one_cell's_rough_bulk_modulus_GPa": 140, "states_at_the_Fermi_level_per_eV_and_atom": 0.58, "mean_Bader_charges_e": {"Si": -1.16, "Ti": 1.16}}, "density_g_cm3": {"r²SCAN": 4.21, "PBEsol": 4.28, "RPBE": 4.07}, "neighbours_in_r²SCAN": {"Si around Si": {"count": 1.93, "mean_Å": 2.48}, "Ti around Si": {"count": 7.0, "mean_Å": 2.68}, "Si around Ti": {"count": 7.0, "mean_Å": 2.68}, "Ti around Ti": {"count": 7.3, "mean_Å": 3.17}}, "cells_in_r²SCAN_Å": [{"lattice": [[11.863, -0.103, 0.168], [-0.104, 11.602, 0.023], [0.166, 0.025, 11.717]], "atoms": "Si 10.03 1.67 7.09; Si 0.67 10.68 7.56; Si 6.39 6.19 2.67; Si 0.83 10.15 11.26; Si 5.79 0.37 6.22; Si 1.91 4.02 2.94; Si 8.25 11.41 4.65; Si 5.22 2.66 6.20; Si 0.31 0.90 5.97; Si 2.57 9.64 6.76; Si 2.52 3.07 7.45; Si 8.89 7.62 10.05; Si 3.12 6.02 9.34; Si 8.67 9.70 8.44; Si 6.65 3.09 8.17; Si 6.41 1.92 10.22; Si 3.01 10.00 2.86; Si 11.38 11.20 2.90; Si 6.68 7.04 6.94; Si 5.21 4.67 1.21; Si 0.32 3.93 8.53; Si 11.38 6.92 9.10; Si 3.34 0.67 3.87; Si 5.80 3.11 3.59; Si 9.76 0.11 9.24; Si 10.95 4.86 0.88; Si 4.91 10.56 7.97; Si 0.05 8.07 4.16; Si 1.34 5.58 4.69; Si 3.62 5.93 5.68; Si 2.78 4.69 0.67; Si 10.16 4.88 7.73; Si 7.65 4.00 11.14; Si 11.40 3.04 10.74; Si 4.44 0.14 1.24; Si 3.99 1.62 11.13; Si 2.77 7.80 2.02; Si 5.38 6.48 9.47; Si 7.07 9.61 3.67; Si 5.26 7.65 4.93; Si 1.41 1.34 10.78; Si 1.32 7.74 0.11; Si 6.53 10.59 1.32; Si 9.85 3.56 5.49; Si 5.88 8.83 11.62; Si 7.96 1.95 3.19; Si 8.58 5.44 1.23; Si 8.23 5.24 6.21; Si 8.26 0.85 11.18; Si 9.97 8.44 5.68; Si 10.22 9.76 0.88; Si 11.03 1.67 2.11; Si 4.11 9.01 9.77; Si 10.01 6.64 2.87; Ti 1.19 10.54 4.63; Ti 6.35 2.02 1.07; Ti 4.52 1.63 8.57; Ti 9.81 5.18 10.37; Ti 8.01 8.18 1.72; Ti 3.10 9.67 0.29; Ti 2.51 3.50 9.92; Ti 5.15 8.48 2.44; Ti 7.92 7.26 4.55; Ti 5.14 4.13 10.51; Ti 6.57 8.63 9.03; Ti 2.56 8.01 4.57; Ti 9.20 7.26 7.58; Ti 0.35 8.23 6.75; Ti 7.72 2.03 5.84; Ti 0.20 1.36 8.52; Ti 10.29 1.30 4.48; Ti 0.87 3.11 0.85; Ti 2.60 11.21 9.38; Ti 7.56 5.39 8.83; Ti 11.21 4.00 3.36; Ti 4.20 7.80 7.44; Ti 9.18 2.68 9.28; Ti 3.28 3.45 4.95; Ti 10.89 0.56 11.48; Ti 4.38 10.12 5.06; Ti 10.11 10.73 6.67; Ti 1.11 1.80 3.67; Ti 9.22 2.87 0.91; Ti 5.95 0.32 3.54; Ti 1.70 8.36 9.33; Ti 1.81 0.24 1.40; Ti 2.92 0.69 6.46; Ti 10.62 5.93 5.36; Ti 10.52 7.37 0.22; Ti 4.60 4.70 7.73; Ti 3.79 5.76 3.10; Ti 7.36 0.34 8.43; Ti 1.69 5.67 7.31; Ti 0.95 5.58 10.64; Ti 9.75 9.45 3.53; Ti 10.97 9.54 9.56; Ti 0.82 6.22 2.15; Ti 3.96 6.89 11.64; Ti 5.94 5.05 5.21; Ti 6.94 6.55 11.51; Ti 5.49 11.14 10.54; Ti 8.26 4.44 3.70; Ti 7.14 9.62 6.34; Ti 3.78 2.54 1.99; Ti 0.40 3.41 5.97; Ti 8.90 -0.03 1.93; Ti 0.61 9.19 2.05; Ti 8.30 9.88 11.06"}, {"lattice": [[11.635, 0.07, -0.018], [0.069, 11.784, 0.199], [-0.018, 0.195, 11.857]], "atoms": "Si 0.94 2.44 5.91; Si 4.68 9.86 1.28; Si 4.73 6.47 3.33; Si 7.30 10.22 10.11; Si 3.30 4.30 11.71; Si 9.53 2.13 0.33; Si 2.13 9.49 10.05; Si 8.01 11.54 1.61; Si 5.48 4.83 9.38; Si 4.41 10.64 5.59; Si 8.52 3.23 3.05; Si 4.62 11.74 9.43; Si 11.24 5.54 1.42; Si 7.24 9.03 5.59; Si 6.28 4.86 0.57; Si 1.30 11.49 1.35; Si 2.44 0.32 5.63; Si 0.13 7.40 6.19; Si 0.36 9.40 7.86; Si 5.41 4.62 4.60; Si 7.66 6.76 0.87; Si 7.29 1.54 10.08; Si 9.69 2.76 7.11; Si 10.60 0.75 9.13; Si 2.24 2.48 10.33; Si 10.65 8.68 4.49; Si 9.17 5.17 7.81; Si 9.72 9.76 1.26; Si 9.28 0.31 5.68; Si 3.76 1.40 3.19; Si 7.39 2.06 6.14; Si 6.81 5.62 7.48; Si 10.24 5.88 10.48; Si 1.25 0.27 9.18; Si 11.57 7.94 0.88; Si 9.98 5.08 3.87; Si 11.07 11.08 4.60; Si 4.71 1.27 5.75; Si 4.00 8.44 6.61; Si 5.85 1.28 7.89; Si 2.53 8.17 3.16; Si 3.21 7.35 10.68; Si 7.72 7.94 7.81; Si 4.62 1.38 1.01; Si 0.37 5.36 8.86; Si 7.26 7.82 3.45; Si 9.63 9.92 9.27; Si 4.03 6.01 7.32; Si 8.19 0.86 3.51; Si 2.23 4.29 6.96; Si 7.27 3.78 10.76; Si 6.75 8.03 10.82; Si 2.70 5.26 3.21; Si 11.38 2.68 1.80; Ti 2.62 6.48 5.32; Ti 4.95 8.90 3.88; Ti 1.08 0.99 3.61; Ti 2.89 10.52 7.90; Ti 6.05 11.80 11.77; Ti 2.02 7.47 8.08; Ti 4.85 2.48 10.38; Ti 9.09 11.74 11.19; Ti 3.21 3.14 4.81; Ti 9.34 8.26 11.20; Ti 3.04 10.80 3.02; Ti 7.21 5.30 2.97; Ti 6.11 2.39 3.95; Ti 5.28 7.42 8.90; Ti 0.08 1.43 11.30; Ti 7.80 6.02 9.87; Ti 5.91 6.89 5.62; Ti 8.34 0.24 8.06; Ti 4.96 7.17 0.88; Ti 7.37 3.32 8.29; Ti 11.23 4.90 6.26; Ti 7.15 9.24 1.09; Ti 9.01 6.98 5.41; Ti 10.29 7.48 8.37; Ti 0.77 3.88 3.75; Ti 7.99 4.32 5.51; Ti 9.56 7.38 2.42; Ti 10.38 2.30 4.50; Ti 0.63 7.38 10.46; Ti 0.47 2.85 8.48; Ti 2.33 8.94 0.68; Ti 2.21 2.17 1.17; Ti 0.42 6.72 3.59; Ti 2.97 1.79 7.83; Ti 4.98 3.66 6.89; Ti 9.56 9.71 6.68; Ti 0.32 9.64 2.70; Ti 8.99 4.62 0.61; Ti 0.07 0.13 6.78; Ti 10.42 0.27 1.92; Ti 5.98 10.01 7.77; Ti 8.67 10.03 3.68; Ti 11.61 10.50 11.35; Ti 2.05 6.00 0.90; Ti 5.90 11.55 3.00; Ti 9.64 3.20 9.77; Ti 6.88 11.52 5.66; Ti 4.72 9.53 10.64; Ti 0.44 4.20 11.35; Ti 3.05 11.79 11.41; Ti 2.91 4.94 9.39; Ti 7.04 2.28 1.11; Ti 1.68 9.53 5.35; Ti 4.49 3.88 2.07"}, {"lattice": [[11.705, -0.243, 0.294], [-0.238, 11.801, 0.04], [0.29, 0.041, 11.72]], "atoms": "Si 4.24 4.66 9.71; Si 6.70 11.26 4.77; Si 11.29 7.28 3.54; Si 3.18 10.69 0.95; Si 6.93 4.55 3.99; Si 7.77 8.31 4.45; Si 10.96 2.12 7.47; Si 8.91 6.32 11.31; Si 4.94 7.62 5.78; Si 1.55 10.85 6.56; Si 11.10 4.86 9.94; Si 1.63 2.46 8.94; Si 5.29 6.33 0.85; Si 9.13 4.35 5.14; Si 1.46 9.84 8.91; Si 9.54 -0.08 3.76; Si 2.64 6.05 8.60; Si 8.75 10.65 6.40; Si 2.93 5.98 1.38; Si 9.67 8.60 10.50; Si 9.04 8.18 6.59; Si 2.55 2.32 11.77; Si 11.56 1.29 3.40; Si 0.58 6.31 1.10; Si 2.85 10.29 3.42; Si 5.93 8.15 9.23; Si 5.11 5.15 5.66; Si 10.82 10.05 2.07; Si 8.36 2.41 8.20; Si 5.59 0.45 9.52; Si 3.39 2.14 2.12; Si 5.12 10.41 8.15; Si 2.17 3.94 5.00; Si 6.79 1.93 4.26; Si 6.78 7.63 2.22; Si 5.85 2.55 2.03; Si 1.05 7.64 7.33; Si 5.62 10.44 1.43; Si 8.80 2.55 0.54; Si 3.28 8.00 4.02; Si 2.62 9.09 10.99; Si 7.89 10.69 11.77; Si 3.83 2.25 9.81; Si 4.73 1.45 5.67; Si 6.77 3.00 11.49; Si 9.58 0.22 8.17; Si 11.45 2.44 0.85; Si 9.98 11.25 10.33; Si 10.74 6.62 8.49; Si 7.41 4.87 8.17; Si 10.96 4.88 3.38; Si 0.51 10.94 3.67; Si 0.59 0.79 10.88; Si 1.52 2.03 6.54; Ti 11.27 0.04 5.90; Ti 0.10 10.06 11.06; Ti 4.08 8.38 1.55; Ti 8.67 4.04 10.25; Ti 10.01 0.33 1.07; Ti 10.74 2.30 10.06; Ti 4.11 10.58 5.74; Ti 6.91 0.45 7.22; Ti 6.64 9.15 6.63; Ti 0.53 0.29 8.42; Ti 2.66 11.68 10.41; Ti 11.44 3.13 5.23; Ti 10.30 4.72 0.72; Ti 6.51 5.59 10.44; Ti 5.50 9.26 3.77; Ti 9.45 2.79 2.97; Ti 8.05 0.99 10.34; Ti 7.46 6.23 5.93; Ti 8.98 1.70 5.72; Ti 6.67 3.32 6.33; Ti 1.71 4.52 10.67; Ti 2.81 6.26 6.01; Ti 3.62 3.60 7.24; Ti 7.46 0.52 2.17; Ti 2.28 1.24 4.29; Ti 10.14 7.68 1.20; Ti 7.76 10.06 9.15; Ti 7.25 4.82 1.41; Ti 1.38 3.75 2.22; Ti 0.77 7.37 10.13; Ti 8.79 6.27 3.33; Ti 4.85 0.39 3.19; Ti 1.48 0.33 1.46; Ti 1.27 8.84 1.82; Ti 4.79 1.00 0.22; Ti 8.25 9.76 2.44; Ti 6.03 2.96 9.12; Ti 5.00 6.24 3.39; Ti 10.81 6.36 5.86; Ti 3.48 8.51 8.11; Ti 8.27 7.15 8.73; Ti 0.83 4.61 7.39; Ti 10.76 9.42 8.14; Ti 1.16 8.81 5.03; Ti 10.17 9.27 4.55; Ti 9.80 4.38 7.56; Ti 7.16 8.27 11.51; Ti 5.22 6.12 7.92; Ti 5.03 10.02 10.77; Ti 4.22 3.98 0.44; Ti 3.52 0.62 7.78; Ti 1.65 6.09 3.61; Ti 3.95 6.98 10.69; Ti 4.47 3.44 4.00"}], "run_times": ["r²SCAN relaxations of a host's cell, and its pressures in PBEsol and RPBE, in the DFT code (108 atoms): 47 s on one H100.", "r²SCAN relaxations of a host's cell, and its pressures in PBEsol and RPBE, in the DFT code, 3 runs (108 atoms): 34 to 43 s each on one H200.", "a search for open vacancies on the learned potential PET-MAD-S 1.6, 3 runs (108 atoms): 1,566 to 2,286 s each on 8 vCPUs (AMD EPYC, Intel Xeon).", "a search for paths on the learned potential PET-MAD-S 1.6, 3 runs (107 atoms): 2,632 to 2,822 s each on 4 vCPUs (AMD EPYC).", "r²SCAN relaxations and elastic bands in the DFT code, for a hop into a vacancy, 12 runs (107 atoms): 23 to 83 s each on one H200.", "searches for lower electronic states, and single points in r²SCAN, PBEsol and RPBE, in the DFT code, 2 runs (108 atoms): 31 to 33 s each on one H200.", "searches for lower electronic states, and single points in r²SCAN, PBEsol and RPBE, in the DFT code (108 atoms): 35 s on one H100.", "r²SCAN relaxations at two volumes in the DFT code (108 atoms): 14 s on one H100."]}